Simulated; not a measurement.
{"formula": "Ga2S3", "space_group": "Cc", "property": "Seebeck coefficient against doping and temperature", "of": {"carriers": "holes"}, "method": {"name": "Boltzmann equation at a constant relaxation time, on r²SCAN's bands with spin–orbit coupling", "program": "The DFT code and BoltzTraP2 26.3.1", "known_error": "In our only tests with gaps over 1 eV in r²SCAN, on three oxides and TiCoSb, whose gaps reach 2.2 eV, it fell short of all 14 measured coefficients, typically by a third."}, "notes": ["BoltzTraP2 interpolated the bands from 332 k-points that symmetry leaves distinct, and misses further points near the edges by about 1 meV.", "Each mass is that of one parabolic band with as many holes and the same conductivity or Seebeck coefficient.", "The values without an axis are for grains of all orientations side by side. In so low a symmetry the axes are the conductivity's principal ones, which are found anew at each doping and temperature.", "While one sign of carrier conducts, the coefficient depends on how the relaxation time changes with energy, and not on its length. The second set of values has scattering in proportion to the density of states, which in doped crystals missed measurements by more, nearly always falling short, and sometimes had the wrong sign.", "The highest power factor is sought among the dopings of 10¹⁷ to 10²¹ per cm³ that give the coefficient the carriers' own sign, and leave the Fermi level within 0.5 eV of the gap.", "Doping only moves the Fermi level in the static crystal's bands, which is crude at 10²¹ per cm³. Phonon drag and polarons are left out, and whether the crystal can be so doped or so heated isn't calculated.", "The remaining notes are on the crystal's structure and ground state.", "A crystal with this formula and space group has been made, but this one began from another, predicted structure, and needn't have the same arrangement of atoms.", "The gap in r²SCAN is typically 20 to 30% too narrow, by our tests."], "values": {"net_doping_per_cm3": [1e+18, 1e+19, 1e+20, 1e+21], "seebeck_coefficient_microvolt_per_K": {"300 K": [620, 423, 237, 84], "600 K": [714, 516, 320, 134], "900 K": [756, 558, 360, 167]}, "seebeck_coefficient_with_scattering_by_density_of_states_microvolt_per_K": {"300 K": [520, 324, 145, 43], "600 K": [644, 446, 253, 92], "900 K": [705, 507, 311, 130]}, "seebeck_coefficient_by_axis_microvolt_per_K": {"best conducting": {"300 K": [619, 422, 235, 84], "600 K": [712, 513, 317, 130], "900 K": [748, 550, 352, 155]}, "second": {"300 K": [613, 416, 228, 76], "600 K": [726, 528, 332, 164], "900 K": [805, 607, 411, 232]}, "third": {"300 K": [653, 456, 267, 86], "600 K": [728, 530, 332, 136], "900 K": [769, 571, 373, 179]}}, "conductivity_over_relaxation_time_1e18_per_ohm_m_s": {"300 K": [0.021, 0.21, 2.0, 14], "600 K": [0.014, 0.14, 1.4, 11], "900 K": [0.011, 0.11, 1.1, 9.2]}, "conductivity_over_relaxation_time_by_axis_1e18_per_ohm_m_s": {"best conducting": {"300 K": [0.053, 0.53, 4.9, 35], "600 K": [0.035, 0.35, 3.4, 28], "900 K": [0.026, 0.26, 2.6, 22]}, "second": {"300 K": [0.0063, 0.063, 0.58, 3.7], "600 K": [0.0041, 0.041, 0.4, 3.3], "900 K": [0.0036, 0.036, 0.36, 3.4]}, "third": {"300 K": [0.0042, 0.042, 0.42, 3.7], "600 K": [0.0034, 0.034, 0.34, 2.9], "900 K": [0.0027, 0.027, 0.27, 2.4]}}, "fermi_level_below_the_valence_band_top_eV": {"300 K": [-0.12, -0.06, 0.01, 0.1], "600 K": [-0.31, -0.19, -0.07, 0.08], "900 K": [-0.52, -0.34, -0.16, 0.04]}, "conductivity_mass_in_electron_masses": {"300 K": [1.3, 1.3, 1.4, 2.0], "600 K": [2.0, 2.0, 2.0, 2.5], "900 K": [2.6, 2.6, 2.6, 3.1]}, "seebeck_mass_in_electron_masses": {"300 K": [2.7, 2.7, 2.8, 2.9], "600 K": [2.8, 2.8, 2.8, 2.6], "900 K": [2.6, 2.6, 2.5, 2.4]}, "highest_power_factor_over_relaxation_time_1e10_W_per_m_K2_s": {"300 K": 14, "600 K": 22, "900 K": 26}, "doping_at_that_power_factor_per_cm3": {"300 K": 3e+20, "600 K": 5e+20, "900 K": 8e+20}, "seebeck_coefficient_at_that_power_factor_microvolt_per_K": {"300 K": 153, "600 K": 181, "900 K": 189}, "gap_of_these_bands_eV": 2.46}, "structure": {"cell": {"a": 6.416, "b": 11.271, "c": 6.377, "beta": 108.69}, "sites": [["Ga", "4a", 0, 0.0841, 0], ["Ga", "4a", 0.0325, 0.2531, 0.5038], ["S", "4a", 0.1381, 0.413, 0.3655], ["S", "4a", 0.1489, 0.251, 0.8872], ["S", "4a", 0.1527, 0.0795, 0.3826]], "relaxed_in": "r²SCAN", "starting_structure": "a calculated one from the Materials Project"}, "ground_state": {"method": "r²SCAN", "program": "dft", "energy_above_hull_meV_per_atom": 0, "magnetic_order": "none"}, "notes_on_the_results": {"notes": ["The bands have a gap of 2.46 eV, against a gap of 2.46 eV without spin–orbit coupling.", "Within 0.3 eV of their top, the valence bands have maxima at Γ (one valley) and at Γ (one valley, 0.23 eV lower)."]}, "run_times": {"this_property": ["r²SCAN+SOC single point with band energies, 3 runs (10 atoms, 36 k-points): from 23 s (bands at 63 k-points) to 81 s (bands at 212 k-points) on 16 vCPUs (Intel Xeon), summing to 2.3 min.", "BoltzTraP2, band interpolation and Boltzmann transport (10 atoms, 18 bands, 332 irreducible k-points): 14 s on 4 vCPUs (Intel Xeon).", "BoltzTraP2, band interpolation and search for valleys (10 atoms, 18 bands, 332 irreducible k-points): 6 s on 4 vCPUs (Intel Xeon).", "Together these used 39 vCPU-minutes."]}}